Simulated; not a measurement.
{"formula": "CaAg2Al2", "space_group": "I4/mmm", "property": "optical response and colour of a metal", "method": {"name": "r²SCAN", "program": "dft", "known_error": "In our tests on 21 metals, its reflectance near 633 nm missed the measured one by 4 percentage points in the median, but by 19 to 28 in copper, TiN and AuAl₂, and in an earlier test by 38 in VN."}, "notes": ["The spectrum is that of independent particles, without local fields or spin–orbit coupling. The free electrons' damping isn't calculated, but taken as 0.1 eV. The transitions between bands are smeared by 0.1 eV, and their lifetimes, which would smooth peaks and dips, are left out.", "A reflectance is a flat surface's at normal incidence, and the colour is that of its mirror reflection in daylight. They and ε are means over polarisations. The film is free-standing and has that mean ε, and the sunlight is AM1.5G. The sphere is far smaller than the wavelength, and a value for a range is a mean over photon energy. The dip is the lowest clear local minimum from 390 to 750 nm, and its place is only rough.", "r²SCAN puts the filled d bands of Ag too high, so any transitions from them begin too low, in a true metal by some tenths of an eV.", "The lowest plasmon is taken as the first energy at which ε₁ rises through zero with an ε₂ under 2, or under 5 if that zero is sharp. The strongest peak of energy loss can lie far higher. Over 8 eV ε₁ often grazes zero, so the plasmon can be many eV wide, and another zero could have counted. Its energy hasn't been tested against measurement."], "structure": {"cell": {"a": 4.229, "c": 11.615}, "sites": [["Ca", "2a", 0, 0, 0], ["Ag", "4e", 0, 0, 0.3823], ["Al", "4d", 0, 0.5, 0.25]], "relaxed_in": "r²SCAN", "starting_structure": "a calculated one from the Open Quantum Materials Database"}, "values": {"unscreened_plasma_energy_of_free_electrons_eV": 6.65, "least_unscreened_plasma_energy_over_polarisations_eV": 5.66, "polarisation_of_plasmon_and_onset": "across c", "lowest_plasmon_eV": 11.24, "interband_onset_eV": null, "reflectance_percent": {"450 nm": 55, "550 nm": 69, "633 nm": 67, "650 nm": 65}, "permittivity_at_633_nm": {"ε1": -11, "ε2": 15}, "dip_in_reflectance": {"wavelength_nm": 410, "reflectance_percent": 48}, "interband_ε2": {"0.5 eV": 52, "0.75 eV": 27, "1 eV": 23, "1.25 eV": 24, "1.5 eV": 13, "2 eV": 14, "3 eV": 7.5, "5 eV": 3.9}, "plasmonic_quality_−ε1/ε2_at_633_nm": 0.72, "colour_CIELAB": {"L*": 86, "a*": -5, "b*": 11, "C*": 12}, "sunlight_absorbed_by_an_opaque_piece_percent": 26, "daylight_through_a_10_nm_film_percent": 33, "width_of_hyperbolic_range_eV": 0.0, "absorption_of_a_small_sphere_in_water_um2_per_um3": {"400 to 700 nm": 26, "700 to 1350 nm": 3.5}, "mean_interband_ε2_from_800_to_2500_nm": 25}, "ground_state": {"method": "r²SCAN", "program": "dft", "energy_above_hull_meV_per_atom": 62, "magnetic_order": "none"}, "notes_on_the_results": {"notes": ["The free electrons' plasma energy is 6.65 eV (7.1 across c and 5.7 along c). The plasmon is given for light polarised across c, where the crystal conducts best. With the transitions between bands, the lowest plasmon lies at 11.24 eV, where that polarisation's ε₁ rises through zero and ε₂, with the free electrons' part, is 0.90.", "Up to 8 eV, the mean ε₂ of the transitions between bands has a local peak of 14 at 2.0 eV. For light polarised across c, the ε₂ of the transitions between bands is already over 1 at 0.3 eV, the lowest energy that is looked at, so no onset is given. A clear window, in which it stays under 1 just above the plasmon, is looked for only where the plasmon lies under 5 eV.", "At 633 nm, depending on the polarisation, it reflects 65% across c and 70% along c, a contrast of 5 points.", "The absorption of a small sphere of it in water has no strong, clear peak between 0.5 and 5 eV, but rises to 128 μm² per μm³ by 5 eV. The sphere's plasmon needs ε₁ near −3.5 and a small ε₂.", "From 1.02 eV to 1.11 eV, ε₁ is negative for one polarisation and positive for another. But to count as hyperbolic it has to be larger in size than ε₂ in both, and no such range is 0.05 eV wide. Within that stretch it comes nearest at 1.04 eV, where ε is −51 + 25i across c and 1.7 + 34i along c."]}, "run_times": {"this_property": ["r²SCAN single point with independent-particle optics (5 atoms, 576 k-points, 65 bands, k·p interpolation between the k-points): 46 s on 4 vCPUs (Intel Xeon)."]}}